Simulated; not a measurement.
{"formula": "CrBr2F2", "space_group": "Cmmm", "property": "magnetic ground state among collinear orders", "method": {"name": "r²SCAN+U+rVV10 (U = 1 eV on Cr)", "program": "dft", "known_error": "On oxides and halides with a U in our tests, it told rightly whether a magnet has a net moment or is an antiferromagnet in 158 of 184, missed measured ordered moments by 0.3 μB on average, and gave an order to 10 of 11 that really have none. Its competing phases and elements may have used any of our builds. Put on one zero, their energies agreed within 0.13 meV per atom in nine of ten, but about one magnetic run in fifty ended in another state."}, "notes": ["The moments are spins alone, and a site's is that within a sphere whose radius is about 0.4 of its atom's shortest bond.", "In our tests on five chlorides and bromides, the gap in r²SCAN with a U was up to 1.5 eV too narrow. We have tested no fluoride, whose gap may be several eV too narrow."], "caution": "Some of these results are doubtful; see the notes after them.", "structure": {"cell": {"a": 7.736, "b": 8.633, "c": 2.926}, "sites": [["Cr", "2a", 0, 0, 0], ["Br", "4i", 0, 0.2892, 0], ["F", "4h", 0.1609, 0, 0.5]], "relaxed_in": "r²SCAN+U+rVV10 (U = 1 eV on Cr)", "starting_structure": "a calculated one, made by putting other elements into a structure from the Materials Project or the Crystallography Open Database and relaxing it with the learned potential PET-OMat"}, "values": {"magnetic_order": "antiferromagnetic", "kind_of_order_is_decided_in_this_method": true, "net_moment_μB_per_formula_unit": 0.0, "site_moments_μB": {"Cr": [2.42, -2.42], "Br": [0.14, -0.14]}, "list_of_orders": [{"order": "the ground state's order (spins opposed in half of the Cr–Cr pairs at 2.92 Å, half at 5.80 Å and all at 5.85 Å)", "energy_meV_per_magnetic_atom": -50}, {"order": "spins opposed in half of the Cr–Cr pairs at 2.92 Å, 3/4 at 5.80 Å and all at 5.85 Å", "energy_meV_per_magnetic_atom": -8.0}, {"order": "spins opposed in half of the Cr–Cr pairs at 2.92 Å, all at 5.80 Å and all at 5.85 Å", "energy_meV_per_magnetic_atom": -7.3}, {"order": "spins opposed in half of the Cr–Cr pairs at 2.92 Å, none at 5.80 Å and all at 5.85 Å", "energy_meV_per_magnetic_atom": -6.6}, {"order": "parallel spins", "energy_meV_per_magnetic_atom": 0}, {"order": "spins opposed in all of the Cr–Cr pairs at 2.92 Å, half at 5.80 Å and none at 5.85 Å", "energy_meV_per_magnetic_atom": 1.4}]}, "ground_state": {"method": "r²SCAN+U+rVV10", "program": "dft", "energy_above_hull_meV_per_atom": 119}, "notes_on_the_results": {"notes": ["By their coarse meshes of k-points, the list's energies can be several meV off.", "Spins are opposed in half of the Cr–Cr pairs at 2.93 Å.", "This is the lowest state found from 16 collinear starts. The list's distances and energies, per Cr, are from rougher runs with fewer k-points, on the structure relaxed from parallel spins. With the two compared states relaxed and with the full k-points, this state lies 2.8 meV per Cr below parallel spins. The list leaves out further states, from −0.8 up. In the list, the states at 0 and +1.4 are metals.", "By our own fit to the orders' energies, the couplings compete. So a non-collinear order, which this search leaves out, may be lower.", "In its magnetic order, a distortion shifts atoms by up to 0.01 Å, which is averaged out in the structure that is given.", "The list's differences are far larger than the final runs', so its states probably have other fillings of the orbitals, and those differences aren't couplings of the spins.", "The electrons with a U may settle in several states, and this is the lowest that a search found in this cell."]}}